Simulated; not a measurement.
{"formula": "CaNbO3", "space_group": "Pnma", "property": "shifts of the vibrations at Γ with pressure", "method": {"name": "harmonic modes at Γ, from force constants by perturbation theory in r²SCAN, in cells with 2% less and more volume, with the shape and atoms relaxed", "program": "The DFT code, with our own scripts for the modes and their slopes", "known_error": "In our only test on a metal, Sb, the slope was nearly twice the measured one, while in 14 insulators without moments, half of 62 measured slopes, all under 10 cm⁻¹ per GPa, were met within 0.4."}, "notes": ["A Grüneisen parameter is −d ln ν/d ln V, and a slope is that times the frequency over the bulk modulus, both at zero pressure and 0 K.", "In our tests, two codes' Grüneisen parameters differed by up to 0.15 for lines above 170 cm⁻¹, and mostly by up to 0.4 for those from 90 to 150, and none under 90 was compared. For a line near 90 cm⁻¹ that pressure softens fast, they were −5.9 and −4.4.", "In our tests on 20 non-magnetic metals in r²SCAN, 1.5 times the k-points along each axis changed the highest line's Grüneisen parameter by 3% or less in 18, and by 10 and 14% in the other two.", "The k-points can move a metal's low modes far: in our tests a denser mesh raised one by half in one metal, and made a large imaginary one real in another."], "caution": "Some of these results are doubtful; see the notes after them.", "values": {"highest_mode_slope_cm-1_per_GPa": 5.2, "highest_mode_gruneisen_parameter": 1.37, "least_gruneisen_parameter_of_modes_from_50_cm-1": 0.2, "modes": [{"frequency_cm-1": 109, "symmetry": "Au", "allowed_in": "neither Raman nor infrared", "gruneisen_parameter": 0.6, "slope_cm-1_per_GPa": 0.4, "kinetic_energy_and_motion": "Nb 55%, O 25%, Ca 19%"}, {"frequency_cm-1": 122, "symmetry": "B2u", "allowed_in": "infrared", "gruneisen_parameter": 1.3, "slope_cm-1_per_GPa": 0.9, "kinetic_energy_and_motion": "Nb 65%, O 29%"}, {"frequency_cm-1": 132, "symmetry": "Ag", "allowed_in": "Raman", "gruneisen_parameter": 3.2, "slope_cm-1_per_GPa": 2.4, "kinetic_energy_and_motion": "O 60%, Ca 40%"}, {"frequency_cm-1": 146, "symmetry": "B3u", "allowed_in": "infrared", "gruneisen_parameter": 2.4, "slope_cm-1_per_GPa": 1.9, "kinetic_energy_and_motion": "Ca 69%, Nb 26%"}, {"frequency_cm-1": 150, "symmetry": "B1u", "allowed_in": "infrared", "gruneisen_parameter": 2.4, "slope_cm-1_per_GPa": 2.0, "kinetic_energy_and_motion": "Ca 71%, Nb 24%"}, {"frequency_cm-1": 150, "symmetry": "Au", "allowed_in": "neither Raman nor infrared", "gruneisen_parameter": 3.1, "slope_cm-1_per_GPa": 2.6, "kinetic_energy_and_motion": "Ca 75%, Nb 20%"}, {"frequency_cm-1": 159, "symmetry": "B2g", "allowed_in": "Raman", "gruneisen_parameter": 2.5, "slope_cm-1_per_GPa": 2.2, "kinetic_energy_and_motion": "Ca 97%"}, {"frequency_cm-1": 165, "symmetry": "B2u", "allowed_in": "infrared", "gruneisen_parameter": 3.4, "slope_cm-1_per_GPa": 3.2, "kinetic_energy_and_motion": "Ca 65%, Nb 24%"}, {"frequency_cm-1": 165, "symmetry": "Ag", "allowed_in": "Raman", "gruneisen_parameter": 2.4, "slope_cm-1_per_GPa": 2.2, "kinetic_energy_and_motion": "Ca 87%"}, {"frequency_cm-1": 165, "symmetry": "B3g", "allowed_in": "Raman", "gruneisen_parameter": 3.5, "slope_cm-1_per_GPa": 3.2, "kinetic_energy_and_motion": "Ca 92%"}, {"frequency_cm-1": 169, "symmetry": "Au", "allowed_in": "neither Raman nor infrared", "gruneisen_parameter": 0.2, "slope_cm-1_per_GPa": 0.2, "kinetic_energy_and_motion": "Nb 91%"}, {"frequency_cm-1": 181, "symmetry": "B1g", "allowed_in": "Raman", "gruneisen_parameter": 1.88, "slope_cm-1_per_GPa": 1.9, "kinetic_energy_and_motion": "O 57%, Ca 43%"}, {"frequency_cm-1": 185, "symmetry": "B1u", "allowed_in": "infrared", "gruneisen_parameter": 2.72, "slope_cm-1_per_GPa": 2.8, "kinetic_energy_and_motion": "Ca 64%, Nb 19%, O 17%"}, {"frequency_cm-1": 193, "symmetry": "B2g", "allowed_in": "Raman", "gruneisen_parameter": 2.8, "slope_cm-1_per_GPa": 3.0, "kinetic_energy_and_motion": "O 63%, Ca 37%"}, {"frequency_cm-1": 198, "symmetry": "B3u", "allowed_in": "infrared", "gruneisen_parameter": 3.1, "slope_cm-1_per_GPa": 3.4, "kinetic_energy_and_motion": "Ca 71%, Nb 16%"}, {"frequency_cm-1": 207, "symmetry": "B1g", "allowed_in": "Raman", "gruneisen_parameter": 1.22, "slope_cm-1_per_GPa": 1.4, "kinetic_energy_and_motion": "O 53%, Ca 47%"}, {"frequency_cm-1": 218, "symmetry": "B2g", "allowed_in": "Raman", "gruneisen_parameter": 2.51, "slope_cm-1_per_GPa": 3.0, "kinetic_energy_and_motion": "Ca 63%, O 37%"}, {"frequency_cm-1": 232, "symmetry": "Ag", "allowed_in": "Raman", "gruneisen_parameter": 2.7, "slope_cm-1_per_GPa": 3.5, "kinetic_energy_and_motion": "Ca 69%, O 31%"}, {"frequency_cm-1": 235, "symmetry": "B3u", "allowed_in": "infrared", "gruneisen_parameter": 1.98, "slope_cm-1_per_GPa": 2.6, "kinetic_energy_and_motion": "Nb 61%, O 35%"}, {"frequency_cm-1": 264, "symmetry": "B3u", "allowed_in": "infrared", "gruneisen_parameter": 1.0, "slope_cm-1_per_GPa": 1.5, "kinetic_energy_and_motion": "O 74%, Nb 18%"}, {"frequency_cm-1": 274, "symmetry": "B1u", "allowed_in": "infrared", "gruneisen_parameter": 2.14, "slope_cm-1_per_GPa": 3.3, "kinetic_energy_and_motion": "O 43%, Nb 37%, Ca 20%"}, {"frequency_cm-1": 277, "symmetry": "Ag", "allowed_in": "Raman", "gruneisen_parameter": 1.52, "slope_cm-1_per_GPa": 2.4, "kinetic_energy_and_motion": "O 99%"}, {"frequency_cm-1": 294, "symmetry": "Au", "allowed_in": "neither Raman nor infrared", "gruneisen_parameter": 0.46, "slope_cm-1_per_GPa": 0.8, "kinetic_energy_and_motion": "O 76%, Nb 24%"}, {"frequency_cm-1": 297, "symmetry": "B2u", "allowed_in": "infrared", "gruneisen_parameter": 0.82, "slope_cm-1_per_GPa": 1.4, "kinetic_energy_and_motion": "Nb 95%"}, {"frequency_cm-1": 301, "symmetry": "Au", "allowed_in": "neither Raman nor infrared", "gruneisen_parameter": 0.62, "slope_cm-1_per_GPa": 1.0, "kinetic_energy_and_motion": "Nb 70%, O 30%"}, {"frequency_cm-1": 306, "symmetry": "B1u", "allowed_in": "infrared", "gruneisen_parameter": 0.64, "slope_cm-1_per_GPa": 1.1, "kinetic_energy_and_motion": "Nb 74%, O 23%"}, {"frequency_cm-1": 308, "symmetry": "B3g", "allowed_in": "Raman", "gruneisen_parameter": 0.83, "slope_cm-1_per_GPa": 1.4, "kinetic_energy_and_motion": "O 92%"}, {"frequency_cm-1": 317, "symmetry": "B1u", "allowed_in": "infrared", "gruneisen_parameter": 0.36, "slope_cm-1_per_GPa": 0.6, "kinetic_energy_and_motion": "O 79%, Nb 16%"}, {"frequency_cm-1": 319, "symmetry": "B3u", "allowed_in": "infrared", "gruneisen_parameter": 1.27, "slope_cm-1_per_GPa": 2.2, "kinetic_energy_and_motion": "O 84%"}, {"frequency_cm-1": 322, "symmetry": "B1g", "allowed_in": "Raman", "gruneisen_parameter": 2.15, "slope_cm-1_per_GPa": 3.9, "kinetic_energy_and_motion": "O 90%"}, {"frequency_cm-1": 328, "symmetry": "Ag", "allowed_in": "Raman", "gruneisen_parameter": 2.24, "slope_cm-1_per_GPa": 4.1, "kinetic_energy_and_motion": "O 96%"}, {"frequency_cm-1": 334, "symmetry": "B2u", "allowed_in": "infrared", "gruneisen_parameter": 0.75, "slope_cm-1_per_GPa": 1.4, "kinetic_energy_and_motion": "O 68%, Nb 27%"}, {"frequency_cm-1": 336, "symmetry": "B2g", "allowed_in": "Raman", "gruneisen_parameter": 1.52, "slope_cm-1_per_GPa": 2.9, "kinetic_energy_and_motion": "O 97%"}, {"frequency_cm-1": 339, "symmetry": "Au", "allowed_in": "neither Raman nor infrared", "gruneisen_parameter": 1.75, "slope_cm-1_per_GPa": 3.3, "kinetic_energy_and_motion": "O 69%, Nb 28%"}, {"frequency_cm-1": 343, "symmetry": "B3u", "allowed_in": "infrared", "gruneisen_parameter": 0.71, "slope_cm-1_per_GPa": 1.4, "kinetic_energy_and_motion": "Nb 52%, O 31%, Ca 16%"}, {"frequency_cm-1": 351, "symmetry": "B2u", "allowed_in": "infrared", "gruneisen_parameter": 1.22, "slope_cm-1_per_GPa": 2.4, "kinetic_energy_and_motion": "O 73%, Nb 27%"}, {"frequency_cm-1": 353, "symmetry": "B1u", "allowed_in": "infrared", "gruneisen_parameter": 1.64, "slope_cm-1_per_GPa": 3.2, "kinetic_energy_and_motion": "O 59%, Nb 35%"}, {"frequency_cm-1": 360, "symmetry": "B1u", "allowed_in": "infrared", "gruneisen_parameter": 1.65, "slope_cm-1_per_GPa": 3.3, "kinetic_energy_and_motion": "O 84%"}, {"frequency_cm-1": 386, "symmetry": "B3u", "allowed_in": "infrared", "gruneisen_parameter": 0.85, "slope_cm-1_per_GPa": 1.8, "kinetic_energy_and_motion": "O 68%, Nb 27%"}, {"frequency_cm-1": 421, "symmetry": "B2g", "allowed_in": "Raman", "gruneisen_parameter": 0.78, "slope_cm-1_per_GPa": 1.8, "kinetic_energy_and_motion": "O 99%"}, {"frequency_cm-1": 426, "symmetry": "Ag", "allowed_in": "Raman", "gruneisen_parameter": 0.93, "slope_cm-1_per_GPa": 2.2, "kinetic_energy_and_motion": "O 100%"}, {"frequency_cm-1": 428, "symmetry": "B3g", "allowed_in": "Raman", "gruneisen_parameter": 0.95, "slope_cm-1_per_GPa": 2.3, "kinetic_energy_and_motion": "O 100%"}, {"frequency_cm-1": 430, "symmetry": "B1u", "allowed_in": "infrared", "gruneisen_parameter": 0.62, "slope_cm-1_per_GPa": 1.5, "kinetic_energy_and_motion": "O 69%, Nb 26%"}, {"frequency_cm-1": 448, "symmetry": "B2g", "allowed_in": "Raman", "gruneisen_parameter": 1.11, "slope_cm-1_per_GPa": 2.8, "kinetic_energy_and_motion": "O 100%"}, {"frequency_cm-1": 471, "symmetry": "B3u", "allowed_in": "infrared", "gruneisen_parameter": 0.68, "slope_cm-1_per_GPa": 1.8, "kinetic_energy_and_motion": "O 67%, Nb 33%"}, {"frequency_cm-1": 527, "symmetry": "B2u", "allowed_in": "infrared", "gruneisen_parameter": 1.87, "slope_cm-1_per_GPa": 5.5, "kinetic_energy_and_motion": "O 95%; stretches Nb–O"}, {"frequency_cm-1": 532, "symmetry": "Au", "allowed_in": "neither Raman nor infrared", "gruneisen_parameter": 2.07, "slope_cm-1_per_GPa": 6.1, "kinetic_energy_and_motion": "O 94%; stretches Nb–O"}, {"frequency_cm-1": 539, "symmetry": "Ag", "allowed_in": "Raman", "gruneisen_parameter": 1.93, "slope_cm-1_per_GPa": 5.8, "kinetic_energy_and_motion": "O 100%; stretches Nb–O"}, {"frequency_cm-1": 546, "symmetry": "Au", "allowed_in": "neither Raman nor infrared", "gruneisen_parameter": 1.97, "slope_cm-1_per_GPa": 6.0, "kinetic_energy_and_motion": "O 95%; stretches Nb–O"}, {"frequency_cm-1": 551, "symmetry": "B3u", "allowed_in": "infrared", "gruneisen_parameter": 1.67, "slope_cm-1_per_GPa": 5.1, "kinetic_energy_and_motion": "O 96%; stretches Nb–O"}, {"frequency_cm-1": 563, "symmetry": "B1g", "allowed_in": "Raman", "gruneisen_parameter": 1.78, "slope_cm-1_per_GPa": 5.6, "kinetic_energy_and_motion": "O 100%; stretches Nb–O"}, {"frequency_cm-1": 563, "symmetry": "B1u", "allowed_in": "infrared", "gruneisen_parameter": 1.7, "slope_cm-1_per_GPa": 5.3, "kinetic_energy_and_motion": "O 96%; stretches Nb–O"}, {"frequency_cm-1": 571, "symmetry": "B2u", "allowed_in": "infrared", "gruneisen_parameter": 1.83, "slope_cm-1_per_GPa": 5.8, "kinetic_energy_and_motion": "O 95%; stretches Nb–O"}, {"frequency_cm-1": 608, "symmetry": "B3g", "allowed_in": "Raman", "gruneisen_parameter": 1.57, "slope_cm-1_per_GPa": 5.3, "kinetic_energy_and_motion": "O 100%; stretches Nb–O"}, {"frequency_cm-1": 610, "symmetry": "B1g", "allowed_in": "Raman", "gruneisen_parameter": 1.64, "slope_cm-1_per_GPa": 5.6, "kinetic_energy_and_motion": "O 100%; stretches Nb–O"}, {"frequency_cm-1": 622, "symmetry": "B2g", "allowed_in": "Raman", "gruneisen_parameter": 1.47, "slope_cm-1_per_GPa": 5.1, "kinetic_energy_and_motion": "O 100%; stretches Nb–O"}, {"frequency_cm-1": 683, "symmetry": "B3g", "allowed_in": "Raman", "gruneisen_parameter": 1.37, "slope_cm-1_per_GPa": 5.2, "kinetic_energy_and_motion": "O 100%; stretches Nb–O"}], "bulk_modulus_GPa": 180, "percent_change_of_axes_for_1_percent_of_volume": {"a": 0.3, "b": 0.34, "c": 0.37}}, "structure": {"cell": {"a": 5.649, "b": 7.874, "c": 5.497}, "sites": [["Ca", "4c", 0.0514, 0.25, 0.4906], ["Nb", "4a", 0, 0, 0], ["O", "4c", 0.4748, 0.25, 0.5845], ["O", "8d", 0.2044, 0.5444, 0.7001]], "relaxed_in": "r²SCAN", "starting_structure": "a calculated one from the Materials Project"}, "ground_state": {"method": "r²SCAN", "program": "dft", "energy_above_hull_meV_per_atom": 62, "magnetic_order": "none"}, "notes_on_the_results": {"notes": ["If it's really a metal, free electrons largely hide the infrared lines.", "A separate calculation of its harmonic spectrum, by frozen waves, found no imaginary mode at its own wavevectors."]}, "run_times": {"this_property": ["r²SCAN relaxation in a fixed cell, 6 runs (20 atoms, 350 k-points): from 26 s to 32 s (both of those: 4 steps) on 16 vCPUs (AMD EPYC), summing to 2.9 min.", "r²SCAN DFPT Γ-point phonons with their ground state, 3 runs (20 atoms, 350 k-points): 37 to 46 min each on 16 vCPUs (AMD EPYC), summing to 2.1 h.", "Together these used 34 vCPU-hours."]}}